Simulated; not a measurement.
{"material": "amorphous Ge₃₀As₅Se₆₅", "nominal_atomic_percent": {"As": 5.0, "Ge": 30.0, "Se": 65.0}, "how_its_cells_were_made": "A learned potential (a NEP) cooled 6 melts of about 100 atoms (starting temperature 1200 K) at 0.7 K/ps, under 0.3 GPa, and another, PET-MAD, annealed them. VASP, in r²SCAN+rVV10 without spin, then relaxed each glass's atoms and volume at 0 K. The melts were cooled under a load, which was chosen to bring six trial glasses near their measured densities. So fast a quench leaves more disorder than a real glass has, and the composition may really crystallise or unmix.", "cell": "Number 1 of 6. One cell's values scatter about the glass's.", "atoms_in_the_cell": {"As": 4, "Ge": 30, "Se": 64}, "structure": {"method": "A learned potential's quench, last relaxed in r²SCAN+rVV10 by our DFT code.", "cubic_cell_side_angstrom": 14.705, "positions_angstrom": {"As": [[7.9, 3.37, 10.99], [6.2, 2.11, 14.32], [2.04, 8.58, 12.85], [6.32, 1.65, 11.86]], "Ge": [[3.39, 3.64, 1.25], [7.55, 10.85, 10.37], [0.4, 5.78, 0.96], [13.85, 4.21, 14.24], [10.04, 4.19, 7.13], [12.17, 10.68, 2.98], [5.14, 9.52, 12.65], [7.18, 7.08, 10.95], [13.96, 1.41, 12.22], [8.47, 2.51, 4.37], [3.71, 12.89, 2.49], [14.07, 4.28, 7.33], [0.91, 3.96, 4.06], [13.55, 7.34, 12.92], [7.25, 13.57, 3.05], [10.13, 10.51, 0.73], [1.96, 6.51, 6.27], [2.68, 11.73, 14.01], [0.53, 13.34, 7.68], [8.56, 6.03, 4.68], [4.78, 11.75, 5.01], [13.52, 11.08, 5.69], [8.67, 0.23, 6.69], [11.39, 13.01, 7.63], [8.42, 14.46, 9.87], [10.17, 8.86, 12.05], [1.7, 13.81, 11.42], [1.1, 1.7, 9.15], [7.19, 4.44, 1.76], [4.13, 8.63, 6.28]], "Se": [[9.36, 8.63, 14.25], [3.73, 13.01, 12.32], [7.1, 11.67, 4.44], [14.31, 7.94, 0.39], [5.77, 8.04, 4.69], [12.06, 4.06, 8.49], [2.68, 1.17, 10.8], [12.5, 9.14, 11.82], [11.8, 1.74, 13.19], [7.01, 12.73, 8.97], [14.01, 2.86, 5.41], [9.69, 12.85, 6.04], [7.8, 7.9, 5.91], [9.88, 10.82, 10.73], [9.91, 9.94, 3.01], [5.61, 13.78, 1.36], [7.91, 1.91, 8.93], [14.38, 6.57, 6.81], [0.89, 12.29, 9.76], [2.75, 5.84, 0.64], [10.76, 14.0, 9.73], [6.1, 7.4, 13.06], [2.82, 4.54, 5.3], [1.05, 11.48, 6.3], [6.65, 8.86, 9.38], [6.99, 4.39, 14.13], [1.21, 4.02, 8.82], [14.69, 14.03, 13.06], [12.21, 5.42, 12.99], [1.9, 13.22, 1.04], [2.23, 8.41, 4.86], [10.79, 5.61, 5.21], [8.04, 6.55, 2.4], [13.63, 1.09, 9.89], [12.45, 10.99, 0.65], [0.77, 10.69, 13.09], [10.36, 1.93, 5.68], [6.4, 5.02, 10.0], [1.85, 0.53, 7.21], [0.71, 3.19, 12.8], [12.63, 2.45, 0.57], [14.41, 5.82, 3.21], [3.56, 7.08, 7.97], [8.84, 12.44, 0.14], [3.48, 9.22, 11.01], [8.95, 2.85, 2.13], [4.22, 10.08, 0.08], [1.62, 2.45, 2.36], [13.43, 9.15, 4.31], [3.72, 13.87, 4.67], [4.51, 10.82, 7.17], [6.69, 11.28, 12.52], [6.97, 0.63, 4.76], [7.18, 4.2, 5.4], [0.69, 7.19, 11.43], [12.21, 10.78, 7.69], [5.19, 3.69, 2.83], [12.73, 12.67, 4.11], [13.2, 14.4, 6.95], [9.37, 13.76, 2.0], [9.53, 6.8, 11.07], [3.78, 10.62, 3.19], [8.2, 0.17, 12.2], [3.82, 2.34, 14.02]]}}, "density": {"method": "The volume that VASP's r²SCAN+rVV10 gave after the learned potential's quench.", "known_error": "It was about 4% under the measured density in 32 chalcogenide glasses and films.", "g_per_cm3": 3.93}, "thermal_conductivity": {"method": "Calculated by the harmonic theory of Allen and Feldman, in r²SCAN+rVV10 without spin, by our plane-wave PAW DFT code. That relaxed the cell's atoms again at its volume, to 0.003 eV/Å, and found its force constants by perturbation theory, at 300 eV and Γ. They were interpolated to 4×4×4 wavevectors, with the long-ranged forces of the Born charges. A mode's diffusivity sums its couplings to the others by the heat flux, and we gave that sum's delta function a Gaussian's standard deviation of 0.42 meV, which is four spacings of the lower half of the modes. The modes have Bose–Einstein statistics, and the structure is frozen at every temperature. Anharmonicity, the long free paths of sound waves, any electrons' heat and a film's interfaces are left out.", "known_error": "It usually reads low, and it failed its check on changes. For about 35 chalcogenide glasses and films at room temperature, it gave a median of about 0.75 of the measured value, and 0.6 to 1.15 for eight in ten. Most bulk selenides read about 0.7, as did Ge₂Sb₂Te₅, the best-measured film, while one laboratory's films and two Te-rich glasses mostly read high. It followed the changes among bulk Ge–Ga–Se glasses, but among like tellurides it did worse than assuming none. Other temperatures are unchecked, and many such glasses soften or crystallise below 600 K.", "at_300_k_w_per_m_k": 0.144, "along_x_y_and_z_at_300_k_w_per_m_k": [0.143, 0.148, 0.142], "by_temperature_w_per_m_k": {"100 K": 0.124, "150 K": 0.135, "200 K": 0.14, "250 K": 0.143, "300 K": 0.144, "400 K": 0.146, "500 K": 0.147, "600 K": 0.147}}, "dielectric_response": {"method": "Perturbation theory in r²SCAN+rVV10 by our DFT code, on one shifted k-point, with the ions' part from the harmonic modes at Γ. One soft mode can dominate that part in a cell.", "known_error": "These weren't checked against measurements, and defect levels in a quenched cell's gap can inflate them. In 99 chalcogenide cells the electronic constant was a median 6% above that of a method in VASP, and the static one 9%.", "electronic_dielectric_constant": 5.75, "static_dielectric_constant": 7.51, "mean_born_charges_e": {"As": 0.97, "Ge": 2.35, "Se": -1.16}}, "run_times": ["r²SCAN+rVV10 relaxation, perturbation theory with a field and Allen–Feldman sums in our DFT code (98 atoms): 1,248 s on 16 vCPUs (AMD EPYC)."]}